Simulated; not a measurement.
{"formula": "NaLi4Pa3Se8", "space_group": "R-3m", "property": "Bader charges", "method": {"name": "r²SCAN, with Bader's analysis of the density", "program": "our DFT code", "known_error": "In our tests on over 100 crystals, our DFT code's and VASP's mean charges of an element differed by 0.01 e in the median, and by about 0.3 e at most, in perchlorates, where our DFT code's match a calculation with all the electrons."}, "notes": ["A Bader charge is not an oxidation state: in a salt it's usually smaller, and in an alloy it also counts how the atoms share the space.", "Our own script averages the atoms' charges, and gives any maximum of the density on a bond between two like atoms of a non-metal or metalloid to those atoms.", "Electrons between the atoms, as in an electride, count as an atom's unless the density has a maximum there.", "The values leave out spin–orbit coupling.", "The remaining notes are on the crystal's structure and ground state.", "Few compounds of Pa have been made, so a missing competing phase is likelier than usual.", "A partly filled 5f shell has several states in r²SCAN, and a calculation can end in one that is up to 0.1 eV per atom above the lowest, with another gap and another ranking of the magnetic orders.", "r²SCAN puts the filled 5f levels of protactinium too high and the empty ones too low, which can close a gap, and then makes its magnetic order unreliable.", "r²SCAN can give a metal moments that are too large, or that the real one lacks, and can choose the wrong order."], "caution": "The crystal's structure or ground state is in some doubt; see the notes after the results.", "structure": {"cell": {"a": 8.211, "c": 19.577}, "sites": [["Na", "3a", 0, 0, 0], ["Li", "3b", 0, 0, 0.5], ["Li", "9d", 0.5, 0, 0.5], ["Pa", "9e", 0.5, 0, 0], ["Se", "6c", 0, 0, 0.2469], ["Se", "18h", 0.1624, 0.8376, 0.5819]], "relaxed_in": "r²SCAN", "starting_structure": "a calculated one from the Alexandria database"}, "values": {"mean_charges_e": {"Na": 0.85, "Li": 0.91, "Pa": 2.01, "Se": -1.32}, "mean_basin_volumes_Å3": {"Na": 8.9, "Li": 4.1, "Pa": 21.5, "Se": 36.4}}, "ground_state": {"method": "r²SCAN", "program": "our DFT code", "energy_above_hull_meV_per_atom": 31, "magnetic_order": "ferromagnetic"}, "notes_on_the_results": {"notes": ["The remaining notes are on the crystal's structure and ground state.", "The ground state's moments on protactinium are the spins alone, without the orbital moments that spin–orbit coupling brings. The real moments on protactinium, and their order, may be quite different, or they may vanish.", "Spin–orbit coupling takes the ground state's density of states at the Fermi level from 0.41 to 0.50 per eV per atom."]}, "run_times": {"this_property": ["Our DFT code, r²SCAN single point with Bader charges (16 atoms, 676 k-points, spin-polarised): 2.9 min on 16 vCPUs (Intel Xeon)."]}}